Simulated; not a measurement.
{"material": "amorphous Mg₅₇W₃₀Ta₁₃", "family": "amorphous metals", "design": {"base": "Mg", "second": "W", "second_percent": 30, "third": "Ta", "third_percent": 13, "fourth": null, "fourth_percent": 0}, "nominal_atomic_percent": {"Mg": 57.0, "Ta": 13.0, "W": 30.0}, "method": "The learned potential PET-MAD-S 1.6 cooled 6 melts of about 100 atoms (starting temperature 2600 to 3200 K) at 29 to 87 K/ps, with its pressure corrected to DFT's, to 45% of their starting temperature, and then to 300 K in a few ps. r²SCAN then relaxed each glass's atoms and volume at 0 K. So fast a quench leaves more disorder than a real glass has, and the composition may really crystallise or unmix. VASP then calculated the cells in r²SCAN at one k-point, without spin. A cell counts as relaxed if no force is over 0.15 eV/Å. For the moduli, our DFT code relaxed the atoms of each cell further, to a tolerance of 0.01 eV/Å, in r²SCAN at one k-point, at VASP's volume and with spin treated as in VASP. In the cells that gave moduli, no atom moved by more than 0.05 Å. Our DFT code then relaxed the atoms again under each of six strains, at ±1%. A cell gives no moduli if an atom then moves by over 0.15 Å. The cells that stay elastic may be stiffer than the others. One k-point is coarse for a metal, so a finer mesh could move the moduli either way. The moduli are Voigt's averages, an upper bound. Neighbours are counted within the mean of their solid-angle shells, and their means are over the atoms. The mean bond length averages each kind of bond's median. The formation energy is from the elements' crystals and molecules, whose runs had their own cutoff and k-meshes, with no correction.", "check_against_measurements": {"summary": "Against measurements on amorphous metals, this method's mean error, and its root-mean-square error in a change, were: density 3% high and 9% (31 cases); Young's modulus 9% low and 17% (58 cases, and 2 with no value). Over amorphous materials of all sorts, they were 1% high and 2% for 50 bond lengths, and 1% high and 13% for 53 coordination numbers. No formation energy or thermal conductivity was compared. Magnetisations were compared almost only for alloys rich in Fe, Co and Ni. The spins start parallel, so a dilute alloy can keep a moment here and really be no ferromagnet, as Co₄₅Y₅₅ did, with 0.12 T. Moduli for which DFT relaxed the atoms under strain, as here, weren't compared with measurements. In those that were, a learned potential proposed how the atoms shift, which relaxes them less fully, and so gives stiffer values. So this record's method is probably further below measured moduli, on average, than that comparison shows.", "properties": {"density": {"bar": "missed, with an error in a change of 9%, against a bar of 5.5% and 80% for predicting no change", "least_change_taken_as_resolved": "10%"}, "Young's modulus": {"bar": "unchecked", "least_change_taken_as_resolved": "22%"}}}, "caution": "Some of these results are doubtful; see the notes after them.", "density_g_per_cm3": {"mean": 7.736, "standard_error": 0.029, "cells": 6}, "youngs_modulus_gpa": {"mean": 67.463, "standard_error": 3.931, "cells": 4}, "mean_coordination": {"mean": 12.315, "standard_error": 0.045, "cells": 6}, "mean_bond_length_angstrom": {"mean": 3.017, "standard_error": 0.004, "cells": 6}, "formation_energy_ev_per_atom": {"mean": 0.333, "standard_error": 0.007, "cells": 6}, "reuss_lower_bound_on_youngs_modulus_gpa": 53.734, "neighbours": {"Mg": {"Mg": {"number": 8.894, "median_distance_angstrom": 3.131}, "Ta": {"number": 0.997, "median_distance_angstrom": 3.087}, "W": {"number": 2.332, "median_distance_angstrom": 3.003}}, "Ta": {"Mg": {"number": 4.346, "median_distance_angstrom": 3.087}, "Ta": {"number": 2.692, "median_distance_angstrom": 2.954}, "W": {"number": 5.795, "median_distance_angstrom": 2.879}}, "W": {"Mg": {"number": 4.43, "median_distance_angstrom": 3.003}, "Ta": {"number": 2.525, "median_distance_angstrom": 2.879}, "W": {"number": 5.307, "median_distance_angstrom": 2.772}}}, "notes_on_the_results": {"known_limit": "A later test found that the cells of amorphous Mg₅₇W₃₀Ta₁₃ have partly unmixed. On average, Mg is 86% of the atoms in a cell's richer half and 32% in the other, where a random mix would give about 66% and 48%. The means over the cells may therefore depend on their size, and needn't be a uniform film's.", "remarks": ["1 of the 6 melts showed Bragg peaks at first, and ended amorphous only when cooled again, faster.", "Cell 1 gave no elastic constants. An atom moved by over 0.15 Å under a strain of 1%, which doesn't count as elastic.", "Cell 4 gave no elastic constants. An atom moved by over 0.15 Å under a strain of 1%, which doesn't count as elastic."]}, "run_times": ["tight r²SCAN relaxation in our DFT code, 6 runs (96 to 104 atoms): 26 to 68 s each on 16 vCPUs (AMD EPYC, Intel Xeon).", "r²SCAN relaxations in our DFT code at a strain of each sign, 26 runs (96 to 104 atoms): 46 to 271 s each on 16 vCPUs (AMD EPYC, Intel Xeon)."]}